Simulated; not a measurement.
{"formula": "TlCuSbBr6", "space_group": "C2", "property": "relaxed structure and formation energy", "method": {"name": "r²SCAN+rVV10", "program": "our DFT code"}, "notes": ["A learned potential took the relaxation's first steps, and DFT finished it. No distortion of lower symmetry was looked for, except any that an order of spins or orbitals brings, so the crystal may be unstable against one.", "The values with spin–orbit coupling rest on a further run, with no atom moved and the spins started along c. All the others leave it out. In our tests on six compounds, our DFT code and VASP differed by 0.01 eV per atom on average in the coupling's effect on the formation energy.", "The hull is built from a list of measured and predicted phases of these elements, in the same method. Most of those were relaxed by a learned potential and then loosely by DFT, which in a few left the potential's cell as it was.", "In our tests the cohesive energies of 22 transition metals missed by 0.4 eV per atom on average, and a compound carries its elements' errors in proportion.", "Without spin–orbit coupling, which lowers free atoms of Tl, Pb, Bi and Po, the cohesive energy is too high.", "A label such as Br1 counts that element's sites, in the structure's order.", "Our list of phases has no other structure of this formula, so none was compared.", "r²SCAN binds monovalent Cu in halides too weakly against divalent Cu and the metal, by 0.3 to 0.5 eV for each Cu atom in our tests against measurement. So it makes the real CuCl, CuBr and CuI unstable, and halides with less Cu too stable.", "Its gap is called direct or indirect in the zone of the magnetic cell, which is twice as large as the crystal's primitive cell and folds its bands.", "Without a U, the gap in r²SCAN+rVV10 of a compound with moments on an open d shell can be several times too narrow.", "r²SCAN+rVV10 can choose the wrong magnetic order, or give one to a crystal that really has none."], "values": {"formation_energy_eV_per_atom": -0.601, "energy_above_hull_meV_per_atom": 59, "cohesive_energy_eV_per_atom": 2.62, "band_gap_eV": 0.49, "gap_is_direct": false, "least_direct_gap_eV": 0.52, "density_g_per_cm3": 4.9, "volume_Å3_per_atom": 32.76, "magnetic_order": "antiferromagnetic", "kind_of_order_is_decided_in_this_method": true, "net_moment_μB_per_formula_unit": 0.0, "formation_energy_with_spin_orbit_eV_per_atom": -0.576, "band_gap_with_spin_orbit_eV": 0.43, "dimensions_of_bonding": 3, "is_polar": true, "nearest_neighbours_Å": {"Cu–Br": 2.44, "Sb–Br": 2.68, "Tl–Br": 3.19}, "neighbours": {"Tl": "6 Br (2 at 3.19, 2 at 3.22 and 2 at 3.27 Å) [TlBr₆ octahedron, angles 80 to 103°]", "Cu": "6 Br (2 at 2.44, 2 at 2.47 and 2 at 3.04 Å) [CuBr₆ octahedron, uneven bonds, angles 84 to 99°]", "Sb": "6 Br (2 at 2.68, 2 at 2.83 and 2 at 2.94 Å) [SbBr₆ octahedron, angles 73 to 102°]", "Br1": "1 Cu at 2.44 Å, 1 Sb at 2.94 Å and 1 Tl at 3.19 Å", "Br2": "1 Sb at 2.68 Å, 1 Cu at 3.04 Å and 1 Tl at 3.22 Å", "Br3": "1 Cu at 2.47 Å, 1 Sb at 2.83 Å (Cu–Br–Sb 100°) and 1 Tl at 3.27 Å"}, "lowest_mixture_of_other_formulas": [{"formula": "Tl3Sb2Br9", "space_group": "P2_1/c", "share_of_atoms": 0.518, "formation_energy_eV_per_atom": -0.811, "structure_is_by_analogy": true}, {"formula": "CuBr2", "space_group": "C2/m", "share_of_atoms": 0.333, "formation_energy_eV_per_atom": -0.422, "structure_is_from": "the Materials Project"}, {"formula": "SbBr3", "space_group": "Pnma", "share_of_atoms": 0.148, "formation_energy_eV_per_atom": -0.663, "structure_is_from": "the Materials Project"}], "energy_above_that_mixture_meV_per_atom": 59}, "structure": {"cell": {"a": 7.27, "b": 11.814, "c": 6.897, "beta": 95.52}, "sites": [["Tl", "2a", 0, 0, 0], ["Cu", "2b", 0, 0.6811, 0.5], ["Sb", "2b", 0, 0.3376, 0.5], ["Br", "4c", 0.1235, 0.5379, 0.7312], ["Br", "4c", 0.1812, 0.1953, 0.7542], ["Br", "4c", 0.1755, 0.8272, 0.6955]], "relaxed_in": "r²SCAN+rVV10", "before_relaxation": {"source": "a calculated one from the Alexandria database", "space_group": "C2", "cell": {"a": 7.609, "b": 11.919, "c": 7.258, "beta": 97.26}, "sites": [["Tl", "2a", 0, 0, 0], ["Cu", "2b", 0, 0.6744, 0.5], ["Sb", "2b", 0, 0.3288, 0.5], ["Br", "4c", 0.1179, 0.531, 0.7245], ["Br", "4c", 0.1721, 0.1877, 0.7522], ["Br", "4c", 0.1831, 0.8198, 0.676]]}}, "notes_on_the_results": {"notes": ["Through its 6 Br, Tl shares corners with 6 Cu and 6 Sb. Through its 6 Br, Cu shares edges with 3 Sb, and corners with 6 Tl. Through its 6 Br, Sb shares edges with 3 Cu, and corners with 6 Tl.", "The formation energy is relative to hcp Tl, fcc Cu, rhombohedral Sb and solid Br₂.", "Spin–orbit coupling changes the gap by at most a third, and on average narrows the direct gaps by under a third of the least one, so the bands are taken not to be inverted by it."], "on_the_method": {"known_error": "On compounds with a large volume per atom in our tests, it missed measured formation enthalpies by 0.06 eV per atom and volumes by 1.7% on average. Its competing phases and elements may have used any of our builds. Put on one zero, their energies agreed within 0.13 meV per atom in nine of ten, but about one magnetic run in fifty ended in another state."}}, "run_times": {"relaxation_and_ground_state": ["The learned potential PET-MAD, first guess at the structure, which DFT may not use (9 atoms): 12 s on 4 vCPUs (AMD EPYC).", "Our DFT code, r²SCAN+rVV10 single point, 2 runs (9 atoms): 22 s (72 k-points, light settings) and 24 s (32 k-points, spin-polarised) on 4 vCPUs (Intel Xeon).", "Our DFT code, r²SCAN+rVV10 single point, 10 runs (spin-polarised): from 8 s (9 atoms, 80 k-points, light settings) to 31 s (18 atoms, 40 k-points, light settings) on 16 vCPUs (Intel Xeon), summing to 3.0 min.", "Our DFT code, r²SCAN+rVV10 relaxation, 3 runs (spin-polarised): from 17 s (9 atoms, 128 k-points, 2 steps) to 39 s (18 atoms, 64 k-points, 6 steps) on 16 vCPUs (Intel Xeon), summing to 94 s.", "Our DFT code, r²SCAN+rVV10 single point with band energies, 3 runs (18 atoms, spin-polarised): from 19 s (24 k-points, bands at 12 k-points) to 87 s (64 k-points, bands at 72 k-points) on 16 vCPUs (Intel Xeon), summing to 2.5 min.", "Our DFT code, r²SCAN+rVV10+SOC single point with band energies, 2 runs (18 atoms, 24 k-points): 67 s (bands at 12 k-points) and 1.8 min (with a search for the band edges over many further k-points) on 16 vCPUs (Intel Xeon).", "Together these used 2.7 vCPU-hours."]}}